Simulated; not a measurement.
{"formula": "C8H10K4O13", "space_group": "C2", "property": "surface energy and band edges", "of": {"face": "(2 0 -1)", "terminations": ["H, with O at 0.68 Å beneath it as cut", "K, with KO at 0.16 Å beneath it as cut"]}, "method": {"name": "r²SCAN+rVV10 on a slab, with HSE06 for the band edges that are marked so", "program": "dft", "known_error": "In our tests on ten faces, ionisation energies were on average 0.4 eV off in HSE06 and 0.8 in r²SCAN, and up to 1.1 and 1.7 too low (MgO), and seven faces' affinities 0.3 and 0.4 eV off on average, and up to 0.9 and 1.2; the surface energy is untested."}, "notes": ["The band edges are the crystal's own, and leave out the face's states in the gap, which either side may hold.", "The cut breaks 14.3 K–O (2.71 to 3.33 Å) bonds per nm², besides 2.0 H···O (1.75 Å) hydrogen bonds, for the two new faces together.", "The slab's two sides differ, so its energy and stress are their means, and any pair of numbers is in the order of the terminations.", "The slab is bare and stoichiometric. A learned potential (PET-OMat) chose its cut and starting positions, from which r²SCAN+rVV10 relaxed it, with its middle held. A reconstruction may have been missed.", "The remaining notes are on the crystal's structure and ground state.", "The gap in r²SCAN+rVV10 is typically 20 to 30% too narrow, by our tests."], "structure": {"cell": {"a": 15.364, "b": 4.975, "c": 12.489, "beta": 127.84}, "sites": [["K", "4c", 0.1203, 0, 0.3873], ["K", "4c", 0.16, 0.4742, 0.1581], ["H", "4c", 0.0266, 0.9735, 0.9642], ["H", "4c", 0.0163, 0.4726, 0.599], ["H", "4c", 0.1123, 0.9523, 0.6303], ["H", "4c", 0.1424, 0.2594, 0.8114], ["H", "4c", 0.2048, 0.947, 0.0246], ["C", "4c", 0.0582, 0.5706, 0.8336], ["C", "4c", 0.0948, 0.5778, 0.669], ["C", "4c", 0.1417, 0.4799, 0.8114], ["C", "4c", 0.1687, 0.5019, 0.6299], ["O", "2a", 0, 0.0955, 0], ["O", "4c", 0.0379, 0.4811, 0.2478], ["O", "4c", 0.0762, 0.8583, 0.6625], ["O", "4c", 0.0896, 0.7352, 0.9283], ["O", "4c", 0.1816, 0.2556, 0.6205], ["O", "4c", 0.2108, 0.6902, 0.6089], ["O", "4c", 0.2485, 0.5857, 0.9072]], "relaxed_in": "r²SCAN+rVV10", "starting_structure": "a measured one from the Crystallography Open Database", "slab": {"atoms": 105, "thickness_A": 23.0, "surface_cell": {"a": 4.97, "b": 10.17, "gamma": 104.2}}}, "values": {"mean_surface_energy_J_per_m2": 0.32, "ionisation_energy_eV": [4.98, 5.53], "electron_affinity_eV": [-0.01, 0.53], "ionisation_energy_hse06_eV": [5.81, 6.37], "electron_affinity_hse06_eV": [-0.51, 0.05], "filled_surface_states_above_valence_top_eV": 0.28, "mean_tensile_surface_stress_averaged_over_directions_N_per_m": 0.3, "outer_atoms_move_out_from_slab_middle_A": [{"H": 0.25}, {"K": -0.05}]}, "ground_state": {"method": "r²SCAN+rVV10", "program": "dft", "energy_above_hull_meV_per_atom": 124, "magnetic_order": "none"}, "run_times": {"this_property": ["The learned potential PET-OMat, first guess at the structure, which DFT may not use (35 atoms): 13 s on 4 vCPUs (Intel Xeon).", "The learned potential PET-OMat, screening and relaxations of candidate slabs, 5 runs: from 3.9 min (at most 128 atoms, 1 face) to 18 min (at most 128 atoms, 12 faces) on 16 vCPUs, summing to 39 min.", "r²SCAN+rVV10 relaxation in a fixed cell, 4 runs (8 k-points, cell with vacuum): from 59 s (70 atoms, 9 steps) to 85 s (105 atoms, 8 steps) on 16 vCPUs (Intel Xeon), summing to 5.1 min.", "r²SCAN+rVV10 single point, 19 runs: from 6 s (35 atoms, 45 k-points) to 11 min (175 atoms, 42 k-points, cell with vacuum) on 16 vCPUs, summing to 39 min.", "r²SCAN+rVV10 single point with band energies, 4 runs: from 6 s (35 atoms, 24 k-points, bands at 1 k-point) to 2.9 min (105 atoms, 15 k-points, bands at 26 k-points, cell with vacuum) on 16 vCPUs (Intel Xeon), summing to 5.1 min.", "HSE06 single point with band energies (35 atoms, 24 k-points, bands at 2 k-points): 15 s on 16 vCPUs (AMD EPYC).", "HSE06 single point, 2 runs (70 atoms, cell with vacuum): 2.0 min (9 k-points) and 2.1 min (6 k-points) on 16 vCPUs (Intel Xeon).", "Together these used 25 vCPU-hours.", "These runs were for 5 cuts of its faces together."]}}